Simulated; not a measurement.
{"material": "amorphous Lu₂Zr₂O₇ on GaN", "family": "amorphous insulators on GaN and silicon carbide", "design": {"channel": "GaN", "host": "Lu", "guest": "Zr", "share": 0.5, "nitrogen": 0}, "what": "one periodic stack of amorphous Lu₂Zr₂O₇ and GaN(0001), with two interfaces", "formula": "Ga120Lu20Zr20H18N120O79", "method": "Quenched from the melt with the learned potential PET-MAD, and partly relaxed in r²SCAN with the channel's inner planes held. The barriers use this stack's line-up, HSE06 edges for the channel, and dielectric-dependent PBE0 edges for the vibrating glass. The channel is two mirrored halves, whose backs are capped with hydrogen and face each other across a gap.", "check_against_measurements": {"summary": "Barriers for holes were compared with 18 photoemission values from three groups, mostly of simple oxides on GaN. A change of insulator within one group's values was 0.63 eV off, against 1.03 eV for predicting no change, but among the metal oxides alone it was hardly better than predicting no change. Barriers for electrons failed the same check (1.6 eV off, no better than no change), and oxynitrides, the interface's own dipole and the other properties are unchecked.", "properties": {"barrier for holes": {"bar": "missed, with an error in a change of 0.63 eV, where 0.5 was allowed and predicting no change gives 1.03", "least_change_taken_as_resolved": "0.65 eV"}}, "failed": {"barrier for electrons": "an error in a change of 1.63 eV, against a bar of 0.50 and 1.60 for predicting no change"}}, "known_limit": "Against 12 measured cases on GaN and SiC, ten of this method's conduction edges were within about 0.8 eV, as often high as low. MgO's was about 3 eV too low, and that of an oxide of Al and Ti 1.5 eV too high. So a change in the barrier for electrons between insulators was no better than predicting none.", "caveats": ["By our own rule, a cell is partly crystallised if its cations' strongest Bragg peak is over half a perfect crystal's. Glassy ones have 0.15 to 0.4 of it, and some lie between.", "The hybrid's gaps of these glasses can miss those of real films by about 2 eV either way. Silica's is 9.9 eV against a measured 8.9 (Afanas'ev and Stesmans, 2000), and MgO's barriers on GaN are 2.3 eV for holes and 0.1 for electrons, against a measured 1.2 and 2.8 (Supardan and colleagues, 2019)."], "against_photoemission": "This very pair wasn't compared. In the check's ZrO₂ on GaN, the insulator's conduction edge over the channel's valence edge is 0.32 eV below one group's measured value, and the barrier for holes is 0.75 eV above one group's measured value. This design may miss by another amount.", "quench_ps": 13.8, "partly_crystallised": false, "strongest_bragg_peak_of_the_cations": 0.24, "barriers_ev": {"electrons": 2.011, "holes": 0.682}, "r2scan_gap_at_one_k_point_ev": 1.881, "largest_force_left_ev_angstrom": 0.12, "structure_from_learned_potential": {"lattice_angstrom": [[9.567, 5.524, 0.0], [-9.567, 5.524, 0.0], [0.0, 0.0, 45.789]], "sites_fractional": [["Ga", 0.9983, 0.5041, 0.6114], ["Ga", 0.1578, 0.8346, 0.6114], ["Ga", 0.998, 0.0068, 0.6135], ["Ga", 0.1634, 0.3395, 0.6167], ["Ga", 0.3339, 0.6716, 0.613], ["Ga", 0.3312, 0.1656, 0.6135], ["Ga", 0.4971, 0.5018, 0.6127], ["Ga", 0.6646, 0.8377, 0.6151], ["Ga", 0.499, 0.001, 0.6107], ["Ga", 0.6686, 0.3391, 0.6112], ["Ga", 0.8325, 0.6734, 0.613], ["Ga", 0.8312, 0.1701, 0.6145], ["N", 0.1672, 0.6715, 0.599], ["N", 0.3291, 0.9994, 0.5985], ["N", 0.1666, 0.1735, 0.6008], ["N", 0.3294, 0.501, 0.5999], ["N", 0.4998, 0.8338, 0.5983], ["N", 0.4974, 0.335, 0.5992], ["N", 0.6638, 0.6702, 0.5999], ["N", 0.8299, 0.0023, 0.5998], ["N", 0.6666, 0.1707, 0.5988], ["N", 0.8336, 0.5074, 0.5979], ["N", 0.9954, 0.8399, 0.5982], ["N", 0.9978, 0.3354, 0.5996], ["Ga", 0.1673, 0.6675, 0.556], ["Ga", 0.3328, 0.0001, 0.5559], ["Ga", 0.1667, 0.1681, 0.5571], ["Ga", 0.332, 0.4993, 0.5567], ["Ga", 0.5004, 0.8327, 0.5559], ["Ga", 0.4994, 0.3334, 0.5562], ["Ga", 0.6664, 0.6675, 0.5566], ["Ga", 0.8325, 0.9999, 0.5567], ["Ga", 0.6675, 0.1673, 0.556], ["Ga", 0.8336, 0.5013, 0.5556], ["Ga", 0.9991, 0.8343, 0.5558], ["Ga", 1.0, 0.3329, 0.5566], ["N", 0.0, 0.5, 0.5421], ["N", 0.1667, 0.8333, 0.5421], ["N", 0.0, 0.0, 0.5421], ["N", 0.1667, 0.3333, 0.5421], ["N", 0.3333, 0.6667, 0.5421], ["N", 0.3333, 0.1667, 0.5421], ["N", 0.5, 0.5, 0.5421], ["N", 0.6667, 0.8333, 0.5421], ["N", 0.5, 0.0, 0.5421], ["N", 0.6667, 0.3333, 0.5421], ["N", 0.8333, 0.6667, 0.5421], ["N", 0.8333, 0.1667, 0.5421], ["Ga", 0.0, 0.5, 0.4993], ["Ga", 0.1667, 0.8333, 0.4993], ["Ga", 0.0, 0.0, 0.4993], ["Ga", 0.1667, 0.3333, 0.4993], ["Ga", 0.3333, 0.6667, 0.4993], ["Ga", 0.3333, 0.1667, 0.4993], ["Ga", 0.5, 0.5, 0.4993], ["Ga", 0.6667, 0.8333, 0.4993], ["Ga", 0.5, 0.0, 0.4993], ["Ga", 0.6667, 0.3333, 0.4993], ["Ga", 0.8333, 0.6667, 0.4993], ["Ga", 0.8333, 0.1667, 0.4993], ["N", 0.1667, 0.6667, 0.4853], ["N", 0.3333, 1.0, 0.4853], ["N", 0.1667, 0.1667, 0.4853], ["N", 0.3333, 0.5, 0.4853], ["N", 0.5, 0.8333, 0.4853], ["N", 0.5, 0.3333, 0.4853], ["N", 0.6667, 0.6667, 0.4853], ["N", 0.8333, 1.0, 0.4853], ["N", 0.6667, 0.1667, 0.4853], ["N", 0.8333, 0.5, 0.4853], ["N", 0.0, 0.8333, 0.4853], ["N", 1.0, 0.3333, 0.4853], ["Ga", 0.1667, 0.6667, 0.4426], ["Ga", 0.3333, 1.0, 0.4426], ["Ga", 0.1667, 0.1667, 0.4426], ["Ga", 0.3333, 0.5, 0.4426], ["Ga", 0.5, 0.8333, 0.4426], ["Ga", 0.5, 0.3333, 0.4426], ["Ga", 0.6667, 0.6667, 0.4426], ["Ga", 0.8333, 1.0, 0.4426], ["Ga", 0.6667, 0.1667, 0.4426], ["Ga", 0.8333, 0.5, 0.4426], ["Ga", 0.0, 0.8333, 0.4426], ["Ga", 1.0, 0.3333, 0.4426], ["N", 0.0, 0.5, 0.4286], ["N", 0.1667, 0.8333, 0.4286], ["N", 0.0, 0.0, 0.4286], ["N", 0.1667, 0.3333, 0.4286], ["N", 0.3333, 0.6667, 0.4286], ["N", 0.3333, 0.1667, 0.4286], ["N", 0.5, 0.5, 0.4286], ["N", 0.6667, 0.8333, 0.4286], ["N", 0.5, 0.0, 0.4286], ["N", 0.6667, 0.3333, 0.4286], ["N", 0.8333, 0.6667, 0.4286], ["N", 0.8333, 0.1667, 0.4286], ["Ga", 0.0, 0.5, 0.3859], ["Ga", 0.1667, 0.8333, 0.3859], ["Ga", 0.0, 0.0, 0.3859], ["Ga", 0.1667, 0.3333, 0.3859], ["Ga", 0.3333, 0.6667, 0.3859], ["Ga", 0.3333, 0.1667, 0.3859], ["Ga", 0.5, 0.5, 0.3859], ["Ga", 0.6667, 0.8333, 0.3859], ["Ga", 0.5, 0.0, 0.3859], ["Ga", 0.6667, 0.3333, 0.3859], ["Ga", 0.8333, 0.6667, 0.3859], ["Ga", 0.8333, 0.1667, 0.3859], ["N", 0.1667, 0.6667, 0.3719], ["N", 0.3333, 1.0, 0.3719], ["N", 0.1667, 0.1667, 0.3719], ["N", 0.3333, 0.5, 0.3719], ["N", 0.5, 0.8333, 0.3719], ["N", 0.5, 0.3333, 0.3719], ["N", 0.6667, 0.6667, 0.3719], ["N", 0.8333, 1.0, 0.3719], ["N", 0.6667, 0.1667, 0.3719], ["N", 0.8333, 0.5, 0.3719], ["N", 0.0, 0.8333, 0.3719], ["N", 1.0, 0.3333, 0.3719], ["H", 0.3333, 1.0, 0.3496], ["H", 0.1667, 0.1667, 0.3496], ["H", 0.3333, 0.5, 0.3496], ["H", 0.5, 0.8333, 0.3496], ["H", 0.6667, 0.6667, 0.3496], ["H", 0.6667, 0.1667, 0.3496], ["H", 0.8333, 0.5, 0.3496], ["H", 0.0, 0.8333, 0.3496], ["H", 1.0, 0.3333, 0.3496], ["Ga", 0.9995, 0.5023, 0.0011], ["Ga", 0.1671, 0.8353, 0.0021], ["Ga", 0.0041, 0.002, 0.9994], ["Ga", 0.1702, 0.3325, 0.0002], ["Ga", 0.3361, 0.669, 0.0025], ["Ga", 0.3355, 0.1681, 0.0006], ["Ga", 0.5043, 0.5015, 0.9998], ["Ga", 0.6668, 0.831, 0.9977], ["Ga", 0.4989, 1.0, 0.0004], ["Ga", 0.6697, 0.3361, 0.9989], ["Ga", 0.8332, 0.6676, 0.9988], ["Ga", 0.8343, 0.1667, 0.0076], ["N", 0.1673, 0.6676, 0.0151], ["N", 0.3344, 0.0017, 0.0149], ["N", 0.1683, 0.1663, 0.0145], ["N", 0.3362, 0.5003, 0.0142], ["N", 0.5048, 0.8365, 0.0143], ["N", 0.5029, 0.3344, 0.0139], ["N", 0.6683, 0.6683, 0.0137], ["N", 0.8341, 0.9987, 0.0132], ["N", 0.6675, 0.1683, 0.0139], ["N", 0.8328, 0.5018, 0.0141], ["N", 0.9986, 0.8337, 0.0142], ["N", 0.0024, 0.3346, 0.014], ["Ga", 0.1669, 0.6671, 0.0573], ["Ga", 0.3334, 0.0004, 0.0571], ["Ga", 0.167, 0.1663, 0.0568], ["Ga", 0.3344, 0.4999, 0.0568], ["Ga", 0.5014, 0.834, 0.0567], ["Ga", 0.5004, 0.3338, 0.0565], ["Ga", 0.667, 0.6668, 0.0563], ["Ga", 0.8332, 0.9973, 0.0571], ["Ga", 0.665, 0.1672, 0.0574], ["Ga", 0.8328, 0.5007, 0.0566], ["Ga", 0.9993, 0.8329, 0.0567], ["Ga", 0.0023, 0.3353, 0.0576], ["N", 0.0, 0.5, 0.0707], ["N", 0.1667, 0.8333, 0.0707], ["N", 0.0, 0.0, 0.0707], ["N", 0.1667, 0.3333, 0.0707], ["N", 0.3333, 0.6667, 0.0707], ["N", 0.3333, 0.1667, 0.0707], ["N", 0.5, 0.5, 0.0707], ["N", 0.6667, 0.8333, 0.0707], ["N", 0.5, 0.0, 0.0707], ["N", 0.6667, 0.3333, 0.0707], ["N", 0.8333, 0.6667, 0.0707], ["N", 0.8333, 0.1667, 0.0707], ["Ga", 0.0, 0.5, 0.1134], ["Ga", 0.1667, 0.8333, 0.1134], ["Ga", 0.0, 0.0, 0.1134], ["Ga", 0.1667, 0.3333, 0.1134], ["Ga", 0.3333, 0.6667, 0.1134], ["Ga", 0.3333, 0.1667, 0.1134], ["Ga", 0.5, 0.5, 0.1134], ["Ga", 0.6667, 0.8333, 0.1134], ["Ga", 0.5, 0.0, 0.1134], ["Ga", 0.6667, 0.3333, 0.1134], ["Ga", 0.8333, 0.6667, 0.1134], ["Ga", 0.8333, 0.1667, 0.1134], ["N", 0.1667, 0.6667, 0.1274], ["N", 0.3333, 1.0, 0.1274], ["N", 0.1667, 0.1667, 0.1274], ["N", 0.3333, 0.5, 0.1274], ["N", 0.5, 0.8333, 0.1274], ["N", 0.5, 0.3333, 0.1274], ["N", 0.6667, 0.6667, 0.1274], ["N", 0.8333, 1.0, 0.1274], ["N", 0.6667, 0.1667, 0.1274], ["N", 0.8333, 0.5, 0.1274], ["N", 0.0, 0.8333, 0.1274], ["N", 1.0, 0.3333, 0.1274], ["Ga", 0.1667, 0.6667, 0.1702], ["Ga", 0.3333, 1.0, 0.1702], ["Ga", 0.1667, 0.1667, 0.1702], ["Ga", 0.3333, 0.5, 0.1702], ["Ga", 0.5, 0.8333, 0.1702], ["Ga", 0.5, 0.3333, 0.1702], ["Ga", 0.6667, 0.6667, 0.1702], ["Ga", 0.8333, 1.0, 0.1702], ["Ga", 0.6667, 0.1667, 0.1702], ["Ga", 0.8333, 0.5, 0.1702], ["Ga", 0.0, 0.8333, 0.1702], ["Ga", 1.0, 0.3333, 0.1702], ["N", 0.0, 0.5, 0.1841], ["N", 0.1667, 0.8333, 0.1841], ["N", 0.0, 0.0, 0.1841], ["N", 0.1667, 0.3333, 0.1841], ["N", 0.3333, 0.6667, 0.1841], ["N", 0.3333, 0.1667, 0.1841], ["N", 0.5, 0.5, 0.1841], ["N", 0.6667, 0.8333, 0.1841], ["N", 0.5, 0.0, 0.1841], ["N", 0.6667, 0.3333, 0.1841], ["N", 0.8333, 0.6667, 0.1841], ["N", 0.8333, 0.1667, 0.1841], ["Ga", 0.0, 0.5, 0.2269], ["Ga", 0.1667, 0.8333, 0.2269], ["Ga", 0.0, 0.0, 0.2269], ["Ga", 0.1667, 0.3333, 0.2269], ["Ga", 0.3333, 0.6667, 0.2269], ["Ga", 0.3333, 0.1667, 0.2269], ["Ga", 0.5, 0.5, 0.2269], ["Ga", 0.6667, 0.8333, 0.2269], ["Ga", 0.5, 0.0, 0.2269], ["Ga", 0.6667, 0.3333, 0.2269], ["Ga", 0.8333, 0.6667, 0.2269], ["Ga", 0.8333, 0.1667, 0.2269], ["N", 0.1667, 0.6667, 0.2409], ["N", 0.3333, 1.0, 0.2409], ["N", 0.1667, 0.1667, 0.2409], ["N", 0.3333, 0.5, 0.2409], ["N", 0.5, 0.8333, 0.2409], ["N", 0.5, 0.3333, 0.2409], ["N", 0.6667, 0.6667, 0.2409], ["N", 0.8333, 1.0, 0.2409], ["N", 0.6667, 0.1667, 0.2409], ["N", 0.8333, 0.5, 0.2409], ["N", 0.0, 0.8333, 0.2409], ["N", 1.0, 0.3333, 0.2409], ["H", 0.3333, 1.0, 0.2631], ["H", 0.1667, 0.1667, 0.2631], ["H", 0.3333, 0.5, 0.2631], ["H", 0.5, 0.8333, 0.2631], ["H", 0.6667, 0.6667, 0.2631], ["H", 0.6667, 0.1667, 0.2631], ["H", 0.8333, 0.5, 0.2631], ["H", 0.0, 0.8333, 0.2631], ["H", 1.0, 0.3333, 0.2631], ["O", 0.4938, 0.5013, 0.6545], ["O", 0.4962, 0.1006, 0.7035], ["O", 0.9993, 0.2141, 0.9028], ["O", 0.7564, 0.7375, 0.8174], ["O", 0.9036, 0.9599, 0.7146], ["O", 0.697, 0.4443, 0.8064], ["O", 0.8432, 0.9874, 0.8506], ["O", 0.4827, 0.161, 0.908], ["O", 0.4766, 0.4446, 0.7727], ["Zr", 0.1314, 0.7468, 0.8469], ["Lu", 0.137, 0.1777, 0.9269], ["O", 0.9946, 0.0189, 0.655], ["Zr", 0.7845, 0.0714, 0.8106], ["O", 0.8617, 0.8402, 0.905], ["O", 0.0161, 0.6775, 0.9144], ["Lu", 0.3376, 0.5044, 0.9364], ["O", 0.838, 0.5221, 0.755], ["Lu", 0.4518, 0.4432, 0.8605], ["Zr", 0.0344, 0.6646, 0.7342], ["O", 0.9978, 0.5221, 0.6515], ["O", 0.1325, 0.8477, 0.6518], ["O", 0.7175, 0.6804, 0.7631], ["Lu", 0.6678, 0.6757, 0.9227], ["Zr", 0.7224, 0.8172, 0.7322], ["Lu", 0.4975, 0.1015, 0.8591], ["O", 0.352, 0.1713, 0.9601], ["O", 0.1918, 0.999, 0.7054], ["O", 0.4478, 0.6104, 0.8324], ["O", 0.1865, 0.3959, 0.7901], ["Zr", 0.5142, 0.332, 0.9325], ["O", 0.422, 0.0911, 0.8151], ["Lu", 0.3014, 0.4252, 0.7448], ["O", 0.3274, 0.8859, 0.8627], ["O", 0.1059, 0.2739, 0.7258], ["Zr", 0.5769, 0.7203, 0.799], ["O", 0.5125, 0.5001, 0.9589], ["O", 0.8222, 0.2099, 0.7767], ["O", 0.5674, 0.8437, 0.7118], ["Lu", 0.3696, 0.77, 0.7363], ["O", 0.2011, 0.6016, 0.8565], ["O", 0.2822, 0.1359, 0.7726], ["O", 0.6741, 0.4878, 0.9119], ["Lu", 0.1574, 0.536, 0.6811], ["O", 0.3483, 0.1525, 0.6535], ["O", 0.3324, 0.6706, 0.9624], ["Zr", 0.3695, 0.1237, 0.7336], ["O", 0.6025, 0.9705, 0.8904], ["O", 0.677, 0.342, 0.9589], ["O", 0.6121, 0.6234, 0.7111], ["Lu", 0.811, 0.1211, 0.8776], ["O", 0.6842, 0.369, 0.6513], ["Lu", 0.5296, 0.8691, 0.9317], ["O", 0.3603, 0.3506, 0.9106], ["O", 0.1817, 0.3265, 0.9609], ["Zr", 0.8444, 0.5234, 0.6756], ["O", 0.4111, 0.6645, 0.7712], ["Zr", 0.0096, 0.8789, 0.6805], ["Zr", 0.4932, 0.2909, 0.7994], ["Lu", 0.8458, 0.4683, 0.9259], ["O", 0.9149, 0.703, 0.7061], ["O", 0.3447, 0.3001, 0.8238], ["O", 0.8373, 0.6834, 0.9585], ["O", 0.5657, 0.3252, 0.8546], ["Zr", 0.6266, 0.4849, 0.7416], ["O", 0.9598, 0.4767, 0.7084], ["Zr", 0.9955, 0.8398, 0.9338], ["O", 0.7275, 0.9234, 0.7696], ["O", 0.7068, 0.1695, 0.8413], ["O", 0.4748, 0.6779, 0.9084], ["O", 0.3266, 0.8315, 0.9175], ["Lu", 0.9355, 0.1298, 0.751], ["O", 0.1665, 0.8394, 0.9613], ["Lu", 0.8697, 0.6526, 0.7943], ["O", 0.21, 0.7451, 0.7048], ["Zr", 0.1674, 0.6643, 0.9372], ["O", 0.4959, 0.9849, 0.6503], ["O", 0.0555, 0.7918, 0.7684], ["O", 0.593, 0.8853, 0.8223], ["O", 0.1425, 0.3514, 0.6575], ["O", 0.0993, 0.8886, 0.8259], ["Lu", 0.7744, 0.3061, 0.7386], ["O", 0.1687, 0.0031, 0.9138], ["Lu", 0.5, 0.3291, 0.6756], ["O", 0.4897, 0.0019, 0.9608], ["Lu", 0.3241, 0.9596, 0.6739], ["O", 0.9097, 0.6558, 0.8559], ["O", 0.2234, 0.3534, 0.8625], ["Lu", 0.7899, 0.4104, 0.8443], ["O", 0.8487, 0.6899, 0.6537], ["Zr", 0.0854, 0.4055, 0.876], ["O", 0.8271, 0.1603, 0.6549], ["O", 0.4122, 0.3274, 0.7193], ["Lu", 0.6513, 0.0313, 0.6814], ["Lu", 0.446, 0.771, 0.8617], ["O", 0.0144, 0.0059, 0.9594], ["O", 0.6459, 0.8353, 0.6564], ["Zr", 0.338, 0.0071, 0.9326], ["Zr", 0.827, 0.7907, 0.8581], ["O", 0.686, 0.4066, 0.7061], ["O", 0.5683, 0.2676, 0.7569], ["O", 0.9991, 0.5135, 0.9615], ["O", 0.6446, 0.6556, 0.8735], ["Zr", 0.4998, 0.6619, 0.6777], ["O", 0.8741, 0.3724, 0.8869], ["O", 0.9776, 0.2741, 0.8402], ["O", 0.6619, 0.8244, 0.9578], ["O", 0.0076, 0.5636, 0.8151], ["O", 0.339, 0.6642, 0.6541], ["Zr", 0.2416, 0.9479, 0.7913], ["Zr", 0.189, 0.5828, 0.7976], ["O", 0.2668, 0.7831, 0.8095], ["O", 0.1576, 0.6001, 0.7564], ["O", 0.3367, 0.5756, 0.7101], ["O", 0.35, 0.9431, 0.7544], ["Zr", 0.1414, 0.254, 0.8205], ["Lu", 0.9929, 0.1799, 0.6827], ["O", 0.8128, 0.1557, 0.7153], ["O", 0.1667, 0.509, 0.9149], ["O", 0.9811, 0.1004, 0.7971]]}, "structure_after_r2scan": {"lattice_angstrom": [[9.567, 5.524, 0.0], [-9.567, 5.524, 0.0], [0.0, 0.0, 45.789]], "sites_fractional": [["Ga", 0.9991, 0.5018, 0.6112], ["Ga", 0.1593, 0.8326, 0.6113], ["Ga", 0.9984, 0.0029, 0.6135], ["Ga", 0.1632, 0.3359, 0.616], ["Ga", 0.3351, 0.6686, 0.6131], ["Ga", 0.3331, 0.1624, 0.6137], ["Ga", 0.4972, 0.4981, 0.6125], ["Ga", 0.6647, 0.8339, 0.6148], ["Ga", 0.4998, 0.9984, 0.6105], ["Ga", 0.6691, 0.3373, 0.611], ["Ga", 0.8333, 0.6702, 0.6132], ["Ga", 0.8311, 0.1665, 0.6142], ["N", 0.1684, 0.6694, 0.5989], ["N", 0.3304, 0.997, 0.5981], ["N", 0.1675, 0.1701, 0.6007], ["N", 0.3299, 0.4983, 0.5995], ["N", 0.5006, 0.8312, 0.598], ["N", 0.4978, 0.3322, 0.5988], ["N", 0.6645, 0.6669, 0.5998], ["N", 0.8306, 0.9993, 0.5996], ["N", 0.6671, 0.1686, 0.5986], ["N", 0.8347, 0.5055, 0.5977], ["N", 0.9962, 0.8371, 0.5981], ["N", 0.9976, 0.3327, 0.5993], ["Ga", 0.1676, 0.6673, 0.5562], ["Ga", 0.3329, 0.9999, 0.5559], ["Ga", 0.1669, 0.1677, 0.5573], ["Ga", 0.3322, 0.4991, 0.5567], ["Ga", 0.5004, 0.8324, 0.556], ["Ga", 0.4993, 0.3331, 0.5562], ["Ga", 0.6666, 0.6672, 0.5568], ["Ga", 0.8326, 0.9995, 0.5568], ["Ga", 0.6676, 0.1671, 0.5561], ["Ga", 0.8338, 0.5013, 0.5557], ["Ga", 0.9991, 0.834, 0.5559], ["Ga", 0.9998, 0.3326, 0.5567], ["N", 0.0, 0.5, 0.5421], ["N", 0.1667, 0.8333, 0.5421], ["N", 0.0, 0.0, 0.5421], ["N", 0.1667, 0.3333, 0.5421], ["N", 0.3333, 0.6667, 0.5421], ["N", 0.3333, 0.1667, 0.5421], ["N", 0.5, 0.5, 0.5421], ["N", 0.6667, 0.8333, 0.5421], ["N", 0.5, 0.0, 0.5421], ["N", 0.6667, 0.3333, 0.5421], ["N", 0.8333, 0.6667, 0.5421], ["N", 0.8333, 0.1667, 0.5421], ["Ga", 0.0, 0.5, 0.4993], ["Ga", 0.1667, 0.8333, 0.4993], ["Ga", 0.0, 0.0, 0.4993], ["Ga", 0.1667, 0.3333, 0.4993], ["Ga", 0.3333, 0.6667, 0.4993], ["Ga", 0.3333, 0.1667, 0.4993], ["Ga", 0.5, 0.5, 0.4993], ["Ga", 0.6667, 0.8333, 0.4993], ["Ga", 0.5, 0.0, 0.4993], ["Ga", 0.6667, 0.3333, 0.4993], ["Ga", 0.8333, 0.6667, 0.4993], ["Ga", 0.8333, 0.1667, 0.4993], ["N", 0.1667, 0.6667, 0.4853], ["N", 0.3333, 1.0, 0.4853], ["N", 0.1667, 0.1667, 0.4853], ["N", 0.3333, 0.5, 0.4853], ["N", 0.5, 0.8333, 0.4853], ["N", 0.5, 0.3333, 0.4853], ["N", 0.6667, 0.6667, 0.4853], ["N", 0.8333, 1.0, 0.4853], ["N", 0.6667, 0.1667, 0.4853], ["N", 0.8333, 0.5, 0.4853], ["N", 0.0, 0.8333, 0.4853], ["N", 1.0, 0.3333, 0.4853], ["Ga", 0.1667, 0.6667, 0.4426], ["Ga", 0.3333, 1.0, 0.4426], ["Ga", 0.1667, 0.1667, 0.4426], ["Ga", 0.3333, 0.5, 0.4426], ["Ga", 0.5, 0.8333, 0.4426], ["Ga", 0.5, 0.3333, 0.4426], ["Ga", 0.6667, 0.6667, 0.4426], ["Ga", 0.8333, 1.0, 0.4426], ["Ga", 0.6667, 0.1667, 0.4426], ["Ga", 0.8333, 0.5, 0.4426], ["Ga", 0.0, 0.8333, 0.4426], ["Ga", 1.0, 0.3333, 0.4426], ["N", 0.0, 0.5, 0.4286], ["N", 0.1667, 0.8333, 0.4286], ["N", 0.0, 0.0, 0.4286], ["N", 0.1667, 0.3333, 0.4286], ["N", 0.3333, 0.6667, 0.4286], ["N", 0.3333, 0.1667, 0.4286], ["N", 0.5, 0.5, 0.4286], ["N", 0.6667, 0.8333, 0.4286], ["N", 0.5, 0.0, 0.4286], ["N", 0.6667, 0.3333, 0.4286], ["N", 0.8333, 0.6667, 0.4286], ["N", 0.8333, 0.1667, 0.4286], ["Ga", 0.0, 0.5, 0.3859], ["Ga", 0.1667, 0.8333, 0.3859], ["Ga", 0.0, 0.0, 0.3859], ["Ga", 0.1667, 0.3333, 0.3859], ["Ga", 0.3333, 0.6667, 0.3859], ["Ga", 0.3333, 0.1667, 0.3859], ["Ga", 0.5, 0.5, 0.3859], ["Ga", 0.6667, 0.8333, 0.3859], ["Ga", 0.5, 0.0, 0.3859], ["Ga", 0.6667, 0.3333, 0.3859], ["Ga", 0.8333, 0.6667, 0.3859], ["Ga", 0.8333, 0.1667, 0.3859], ["N", 0.1667, 0.6667, 0.3719], ["N", 0.3333, 1.0, 0.3719], ["N", 0.1667, 0.1667, 0.3719], ["N", 0.3333, 0.5, 0.3719], ["N", 0.5, 0.8333, 0.3719], ["N", 0.5, 0.3333, 0.3719], ["N", 0.6667, 0.6667, 0.3719], ["N", 0.8333, 1.0, 0.3719], ["N", 0.6667, 0.1667, 0.3719], ["N", 0.8333, 0.5, 0.3719], ["N", 0.0, 0.8333, 0.3719], ["N", 1.0, 0.3333, 0.3719], ["H", 0.3333, 1.0, 0.3496], ["H", 0.1667, 0.1667, 0.3496], ["H", 0.3333, 0.5, 0.3496], ["H", 0.5, 0.8333, 0.3496], ["H", 0.6667, 0.6667, 0.3496], ["H", 0.6667, 0.1667, 0.3496], ["H", 0.8333, 0.5, 0.3496], ["H", 0.0, 0.8333, 0.3496], ["H", 1.0, 0.3333, 0.3496], ["Ga", 0.9989, 0.5004, 0.0001], ["Ga", 0.1667, 0.8333, 0.0016], ["Ga", 0.0037, 0.0003, 0.9987], ["Ga", 0.17, 0.331, 0.9994], ["Ga", 0.3361, 0.6673, 0.0018], ["Ga", 0.3351, 0.1665, 0.0001], ["Ga", 0.5047, 0.5, 0.9991], ["Ga", 0.6663, 0.8293, 0.9967], ["Ga", 0.4991, 0.9981, 0.9998], ["Ga", 0.6708, 0.3345, 0.9983], ["Ga", 0.8324, 0.666, 0.9982], ["Ga", 0.8345, 0.1657, 0.0069], ["N", 0.1671, 0.6658, 0.0145], ["N", 0.3343, 0.0, 0.0145], ["N", 0.168, 0.1649, 0.0142], ["N", 0.3365, 0.4987, 0.0138], ["N", 0.5046, 0.8347, 0.0139], ["N", 0.5035, 0.333, 0.0135], ["N", 0.6681, 0.6672, 0.0134], ["N", 0.8339, 0.9973, 0.0128], ["N", 0.6673, 0.1667, 0.0137], ["N", 0.8332, 0.5007, 0.0137], ["N", 0.9985, 0.8322, 0.0138], ["N", 0.0027, 0.3338, 0.0137], ["Ga", 0.1668, 0.6668, 0.0569], ["Ga", 0.3333, 0.0002, 0.0568], ["Ga", 0.167, 0.1662, 0.0565], ["Ga", 0.3344, 0.4997, 0.0564], ["Ga", 0.5013, 0.8338, 0.0563], ["Ga", 0.5005, 0.3337, 0.0561], ["Ga", 0.6669, 0.6667, 0.0559], ["Ga", 0.8331, 0.997, 0.0567], ["Ga", 0.6648, 0.167, 0.0571], ["Ga", 0.8329, 0.5007, 0.0562], ["Ga", 0.9992, 0.8326, 0.0563], ["Ga", 0.0024, 0.3354, 0.0572], ["N", 0.0, 0.5, 0.0707], ["N", 0.1667, 0.8333, 0.0707], ["N", 0.0, 0.0, 0.0707], ["N", 0.1667, 0.3333, 0.0707], ["N", 0.3333, 0.6667, 0.0707], ["N", 0.3333, 0.1667, 0.0707], ["N", 0.5, 0.5, 0.0707], ["N", 0.6667, 0.8333, 0.0707], ["N", 0.5, 0.0, 0.0707], ["N", 0.6667, 0.3333, 0.0707], ["N", 0.8333, 0.6667, 0.0707], ["N", 0.8333, 0.1667, 0.0707], ["Ga", 0.0, 0.5, 0.1134], ["Ga", 0.1667, 0.8333, 0.1134], ["Ga", 0.0, 0.0, 0.1134], ["Ga", 0.1667, 0.3333, 0.1134], ["Ga", 0.3333, 0.6667, 0.1134], ["Ga", 0.3333, 0.1667, 0.1134], ["Ga", 0.5, 0.5, 0.1134], ["Ga", 0.6667, 0.8333, 0.1134], ["Ga", 0.5, 0.0, 0.1134], ["Ga", 0.6667, 0.3333, 0.1134], ["Ga", 0.8333, 0.6667, 0.1134], ["Ga", 0.8333, 0.1667, 0.1134], ["N", 0.1667, 0.6667, 0.1274], ["N", 0.3333, 1.0, 0.1274], ["N", 0.1667, 0.1667, 0.1274], ["N", 0.3333, 0.5, 0.1274], ["N", 0.5, 0.8333, 0.1274], ["N", 0.5, 0.3333, 0.1274], ["N", 0.6667, 0.6667, 0.1274], ["N", 0.8333, 1.0, 0.1274], ["N", 0.6667, 0.1667, 0.1274], ["N", 0.8333, 0.5, 0.1274], ["N", 0.0, 0.8333, 0.1274], ["N", 1.0, 0.3333, 0.1274], ["Ga", 0.1667, 0.6667, 0.1702], ["Ga", 0.3333, 1.0, 0.1702], ["Ga", 0.1667, 0.1667, 0.1702], ["Ga", 0.3333, 0.5, 0.1702], ["Ga", 0.5, 0.8333, 0.1702], ["Ga", 0.5, 0.3333, 0.1702], ["Ga", 0.6667, 0.6667, 0.1702], ["Ga", 0.8333, 1.0, 0.1702], ["Ga", 0.6667, 0.1667, 0.1702], ["Ga", 0.8333, 0.5, 0.1702], ["Ga", 0.0, 0.8333, 0.1702], ["Ga", 1.0, 0.3333, 0.1702], ["N", 0.0, 0.5, 0.1841], ["N", 0.1667, 0.8333, 0.1841], ["N", 0.0, 0.0, 0.1841], ["N", 0.1667, 0.3333, 0.1841], ["N", 0.3333, 0.6667, 0.1841], ["N", 0.3333, 0.1667, 0.1841], ["N", 0.5, 0.5, 0.1841], ["N", 0.6667, 0.8333, 0.1841], ["N", 0.5, 0.0, 0.1841], ["N", 0.6667, 0.3333, 0.1841], ["N", 0.8333, 0.6667, 0.1841], ["N", 0.8333, 0.1667, 0.1841], ["Ga", 0.0, 0.5, 0.2269], ["Ga", 0.1667, 0.8333, 0.2269], ["Ga", 0.0, 0.0, 0.2269], ["Ga", 0.1667, 0.3333, 0.2269], ["Ga", 0.3333, 0.6667, 0.2269], ["Ga", 0.3333, 0.1667, 0.2269], ["Ga", 0.5, 0.5, 0.2269], ["Ga", 0.6667, 0.8333, 0.2269], ["Ga", 0.5, 0.0, 0.2269], ["Ga", 0.6667, 0.3333, 0.2269], ["Ga", 0.8333, 0.6667, 0.2269], ["Ga", 0.8333, 0.1667, 0.2269], ["N", 0.1667, 0.6667, 0.2409], ["N", 0.3333, 1.0, 0.2409], ["N", 0.1667, 0.1667, 0.2409], ["N", 0.3333, 0.5, 0.2409], ["N", 0.5, 0.8333, 0.2409], ["N", 0.5, 0.3333, 0.2409], ["N", 0.6667, 0.6667, 0.2409], ["N", 0.8333, 1.0, 0.2409], ["N", 0.6667, 0.1667, 0.2409], ["N", 0.8333, 0.5, 0.2409], ["N", 0.0, 0.8333, 0.2409], ["N", 1.0, 0.3333, 0.2409], ["H", 0.3333, 1.0, 0.2631], ["H", 0.1667, 0.1667, 0.2631], ["H", 0.3333, 0.5, 0.2631], ["H", 0.5, 0.8333, 0.2631], ["H", 0.6667, 0.6667, 0.2631], ["H", 0.6667, 0.1667, 0.2631], ["H", 0.8333, 0.5, 0.2631], ["H", 0.0, 0.8333, 0.2631], ["H", 1.0, 0.3333, 0.2631], ["O", 0.4921, 0.4926, 0.6538], ["O", 0.5003, 0.0861, 0.7038], ["O", 0.0014, 0.2026, 0.902], ["O", 0.758, 0.7223, 0.8165], ["O", 0.9037, 0.9466, 0.7135], ["O", 0.7004, 0.4306, 0.8046], ["O", 0.8427, 0.9709, 0.8488], ["O", 0.4774, 0.1539, 0.9075], ["O", 0.4808, 0.4349, 0.7739], ["Zr", 0.1317, 0.7278, 0.8459], ["Lu", 0.1399, 0.1707, 0.927], ["O", 0.9964, 0.0114, 0.6546], ["Zr", 0.7753, 0.0406, 0.8083], ["O", 0.8607, 0.8278, 0.9039], ["O", 0.0142, 0.6701, 0.9137], ["Lu", 0.3374, 0.5004, 0.9356], ["O", 0.8422, 0.5105, 0.7542], ["Lu", 0.4489, 0.4172, 0.8608], ["Zr", 0.0382, 0.6519, 0.7343], ["O", 0.0007, 0.5192, 0.651], ["O", 0.1366, 0.8454, 0.6514], ["O", 0.7198, 0.6662, 0.7626], ["Lu", 0.6665, 0.667, 0.9221], ["Zr", 0.7237, 0.8015, 0.7318], ["Lu", 0.5001, 0.0793, 0.8584], ["O", 0.3482, 0.1673, 0.9596], ["O", 0.1971, 0.9933, 0.705], ["O", 0.4446, 0.58, 0.8316], ["O", 0.1839, 0.3741, 0.7891], ["Zr", 0.515, 0.3252, 0.9326], ["O", 0.4262, 0.0717, 0.8141], ["Lu", 0.3026, 0.412, 0.7448], ["O", 0.3293, 0.8623, 0.8607], ["O", 0.1082, 0.2616, 0.7246], ["Zr", 0.571, 0.6841, 0.7979], ["O", 0.5128, 0.4959, 0.9583], ["O", 0.8194, 0.1894, 0.7757], ["O", 0.5681, 0.8288, 0.7112], ["Lu", 0.3715, 0.7558, 0.7368], ["O", 0.2021, 0.5797, 0.8524], ["O", 0.2866, 0.1215, 0.7726], ["O", 0.6728, 0.4775, 0.911], ["Lu", 0.1584, 0.5267, 0.6812], ["O", 0.3569, 0.1474, 0.6532], ["O", 0.332, 0.6658, 0.9617], ["Zr", 0.3744, 0.1119, 0.734], ["O", 0.6016, 0.9635, 0.8884], ["O", 0.6785, 0.3351, 0.9583], ["O", 0.6132, 0.6074, 0.7104], ["Lu", 0.8142, 0.1066, 0.8759], ["O", 0.685, 0.3691, 0.6506], ["Lu", 0.529, 0.8659, 0.9302], ["O", 0.3621, 0.3455, 0.9103], ["O", 0.18, 0.3238, 0.9601], ["Zr", 0.8467, 0.5165, 0.6758], ["O", 0.409, 0.6416, 0.7701], ["Zr", 0.0123, 0.8728, 0.681], ["Zr", 0.4947, 0.2743, 0.8002], ["Lu", 0.8464, 0.4578, 0.9239], ["O", 0.9219, 0.694, 0.7056], ["O", 0.3396, 0.2766, 0.8235], ["O", 0.8341, 0.6783, 0.9579], ["O", 0.5664, 0.3033, 0.8513], ["Zr", 0.629, 0.47, 0.7424], ["O", 0.9623, 0.4663, 0.7073], ["Zr", 0.9932, 0.8327, 0.9335], ["O", 0.7275, 0.9082, 0.7681], ["O", 0.7073, 0.1463, 0.8389], ["O", 0.476, 0.6739, 0.9077], ["O", 0.3246, 0.8284, 0.9169], ["Lu", 0.9391, 0.1158, 0.7503], ["O", 0.1648, 0.8342, 0.9609], ["Lu", 0.8759, 0.6411, 0.7944], ["O", 0.2146, 0.7351, 0.7044], ["Zr", 0.1668, 0.6598, 0.9366], ["O", 0.4984, 0.9791, 0.6499], ["O", 0.0574, 0.7825, 0.7672], ["O", 0.5865, 0.8535, 0.8202], ["O", 0.1396, 0.3437, 0.6564], ["O", 0.098, 0.8671, 0.8248], ["Lu", 0.7766, 0.2931, 0.7386], ["O", 0.1663, 0.9945, 0.9131], ["Lu", 0.5017, 0.3243, 0.6762], ["O", 0.4903, 0.9977, 0.9602], ["Lu", 0.3263, 0.9477, 0.6746], ["O", 0.907, 0.6374, 0.8541], ["O", 0.222, 0.3338, 0.8625], ["Lu", 0.7958, 0.3888, 0.8413], ["O", 0.8512, 0.6842, 0.6535], ["Zr", 0.088, 0.3918, 0.8755], ["O", 0.825, 0.1503, 0.6542], ["O", 0.4154, 0.3163, 0.7201], ["Lu", 0.6512, 0.0198, 0.6818], ["Lu", 0.4485, 0.7466, 0.8599], ["O", 0.0133, 0.0007, 0.9588], ["O", 0.6447, 0.8253, 0.6557], ["Zr", 0.3354, 0.0018, 0.9328], ["Zr", 0.8243, 0.7715, 0.8573], ["O", 0.6878, 0.3946, 0.7059], ["O", 0.571, 0.2547, 0.757], ["O", 0.9977, 0.5059, 0.9604], ["O", 0.6393, 0.6417, 0.8727], ["Zr", 0.5005, 0.6524, 0.6779], ["O", 0.875, 0.3587, 0.8855], ["O", 0.9816, 0.2684, 0.8396], ["O", 0.6607, 0.821, 0.9568], ["O", 0.0026, 0.543, 0.8135], ["O", 0.3407, 0.6564, 0.6537], ["Zr", 0.2443, 0.9319, 0.791], ["Zr", 0.1843, 0.5596, 0.7977], ["O", 0.2617, 0.762, 0.8077], ["O", 0.1573, 0.5822, 0.756], ["O", 0.3367, 0.5613, 0.7093], ["O", 0.3503, 0.9281, 0.7538], ["Zr", 0.1377, 0.2355, 0.8205], ["Lu", 0.9931, 0.1717, 0.6821], ["O", 0.8177, 0.1467, 0.7143], ["O", 0.1714, 0.5103, 0.913], ["O", 0.9795, 0.0835, 0.7964]]}, "definitions": "The barrier for holes is the channel's valence edge less the insulator's, and that for electrons is the insulator's conduction edge less the channel's. By our own rule, the glass's valence edge passes over one filled level for every 20 anions, which in oxides usually puts it 0.2 to 0.7 eV under the highest, and with nitrogen can put it further. Its conduction edge passes over up to as many empty levels that are spread over fewer than ten atoms.", "run_times": ["r²SCAN and HSE06 on the channel's crystal (4 atoms): 11 s on 16 vCPUs (Intel Xeon).", "melt, quench and vibrations of the glass with PET-MAD, 6 runs (99 atoms): 1,345 to 3,132 s each on 4 vCPUs (AMD EPYC, Intel Xeon).", "r²SCAN relaxation of the glass in the DFT code, 6 runs (99 atoms): 239 to 642 s each on 16 vCPUs (AMD EPYC, Intel Xeon).", "levels of the glass in the DFT code, once with HSE06 and twice with dielectric-dependent PBE0, 6 runs (99 atoms): 578 to 1,385 s each on 16 vCPUs (AMD EPYC, Intel Xeon).", "melt and quench of the insulator on the channel with PET-MAD, 10 runs (287 atoms): 1,192 to 1,655 s each on 16 vCPUs (AMD EPYC).", "r²SCAN relaxation of the stack in the DFT code, 10 runs (377 atoms): 521 to 1,500 s each on 16 vCPUs (Intel Xeon)."]}